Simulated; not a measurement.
{"formula": "Sc6NiPd5", "space_group": "Immm", "property": "plasma frequency and Fermi velocity", "method": {"name": "r²SCAN", "program": "The DFT code and BoltzTraP2 26.3.1", "known_error": "In our tests on 28 metals, its plasma frequencies missed the measured ones by 13% in the median and were mostly too high, most of all in the magnets Fe and FeSn, at 1.7 and 2.6 times the measured."}, "notes": ["The sums over the Fermi surface are at 300 K, without spin–orbit coupling. The plasma frequency is Drude's, unscreened. All electrons are taken to have one mean free path λ, which isn't calculated. Correlations that make electrons heavier are left out."], "caution": "Some of these results are doubtful; see the notes after them.", "structure": {"cell": {"a": 4.626, "b": 6.552, "c": 13.864}, "sites": [["Sc", "4g", 0, 0.2433, 0], ["Sc", "8l", 0, 0.2535, 0.3366], ["Ni", "2b", 0, 0.5, 0.5], ["Pd", "2c", 0.5, 0.5, 0], ["Pd", "4i", 0, 0, 0.1679], ["Pd", "4j", 0.5, 0, 0.3323]], "relaxed_in": "r²SCAN", "starting_structure": "a calculated one from the Alexandria database"}, "values": {"plasma_frequency_eV": 5.98, "rms_fermi_velocity_1e5_m_per_s": 6.27, "resistivity_times_mean_free_path_1e-16_ohm_m2": 9.02, "lowest_plasma_frequency_eV": 5.74, "highest_plasma_frequency_eV": 6.12, "resistivity_times_mean_free_path_along_best_axis_1e-16_ohm_m2": 8.54, "resistivity_times_mean_free_path_along_worst_axis_1e-16_ohm_m2": 9.7}, "ground_state": {"method": "r²SCAN", "program": "dft", "energy_above_hull_meV_per_atom": 5, "magnetic_order": "none"}, "notes_on_the_results": {"notes": ["The plasma frequency is 6.12 eV along b, 6.07 along a and 5.74 along c, with a root mean square of 5.98. On their own k-mesh, these sums have 0.61 states per eV and atom at the Fermi level.", "The resistivity times λ is 8.54 × 10⁻¹⁶ Ω m² along b, 8.89 along a and 9.70 along c, with a harmonic mean of 9.02.", "A check of the slopes at some points suggests that the interpolation makes the plasma frequency about 4% too low."]}, "run_times": {"this_property": ["r²SCAN single point with band energies, 22 runs (12 atoms, 192 k-points): from 6 s (bands at 66 k-points) to 42 s (bands at 934 k-points) on 16 vCPUs (AMD EPYC), summing to 11 min.", "BoltzTraP2, band interpolation and Boltzmann transport, 5 runs (12 atoms, 9 bands): from 7 s (66 irreducible k-points) to 69 s (2,800 irreducible k-points) on 4 vCPUs (AMD EPYC), summing to 1.8 min.", "BoltzTraP2, band interpolation and Boltzmann transport (12 atoms, 9 bands, 8,410 irreducible k-points): 4.0 min on 32 vCPUs (Intel Xeon).", "Together these used 5.1 vCPU-hours."]}}